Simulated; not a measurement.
{"property": "XPS core-level shifts at a defect", "host": "wurtzite GaN", "formula": "GaN", "space_group": "P6_3mc", "defect": "Re on a site of Ga", "symbol": "Re_Ga(+4)", "charge": 4, "series": ["Core-level shifts of the host's atoms around a guest on a site of Ga in wurtzite GaN"], "method": "Every value is calculated by DFT, and not measured, in the plane-wave PAW program VASP 6.6.1. The cell has 156 sites, on a lattice from r²SCAN in our DFT code, with one mean-value k-point, a cutoff of 410 eV, a finer grid for the density than usual and the PAW files Ga_d_GW, N and Re_pv. The start is the lowest state of this charge in an earlier search of many sites, shapes and spins, in r²SCAN and HSE06. Its relaxation is in the meta-GGA r²SCAN, as a closed shell. That state's bonds, charges and core levels are used to choose at most three atoms, within 5.5 Å of the defect. On that structure, r²SCAN, the screened hybrid HSE06 and the GGA PBEsol give each one's binding energy as the difference of two total energies (ΔSCF), without and with a whole core hole. Its electron leaves the cell, the valence electrons relax, and the atoms and the other core electrons are held. The hole has no spin, and there is no spin–orbit coupling. Such an energy holds a constant of the PAW file, so only its shift is given, from a reference in the same supercell. Our own code aligns each cell with the perfect one by its far atoms' core levels, and takes out the potential of a charged defect's images, as Kumagai and Oba's point charges (Phys. Rev. B 89, 195205) in the crystal's calculated static permittivity. Bader charges are from critic2, with the smooth valence density summed in the whole density's basins, so they can differ from all-electron ones. The warm-ups start from neutral atoms' density, which in a charged cell draws a harmless warning from VASP's mixer (BRMIX).", "definitions": "A positive shift is to a higher binding energy. It's that between two peaks of one sample, with one Fermi level, in the limit of few defects. A defect that moves the Fermi level also moves all the peaks together, which isn't counted. A charged defect's own potential is counted, with no screening by free carriers or by a nearby defect of the other sign. The initial-state part is from the Kohn–Sham core level in the ground state, and the screening part is the rest, which is negative where the electrons screen the hole better than at the reference. The final state is the one that an SCF with a closed shell reached, and there are no satellites, widths or intensities. Few atoms lie beside a dilute defect, so a shift doesn't show that its peak could be seen. A small v is a vacancy.", "lab_check": "This method missed its lab check, whose mark was a mean miss of 25%. On 36 shifts of a host's atom with one or two known bonds changed, r²SCAN's mean miss was 0.63 eV, or 56% of the measured shifts' mean size (59% in HSE06 and 52% in PBEsol). Of the 34 that were measured at 0.3 eV or more, it gave 33 the right sign and 1 almost no shift, but it gave the smaller shift of Si–H in silicon the wrong sign. All are lines of O, C, Si, Ge or As, so no metal's line was checked, and none was measured at a lone defect in a bulk crystal. They are of the same bond at a surface, at an interface or in a film, where its strain, screening and charge differ. Our shift was too large in 13 of the 14 where our defect was charged (mostly O–H), and too small in 15 of the 22 where it was neutral. On 6 shifts between two forms of a guest, mostly in heavily doped or implanted samples, r²SCAN's mean miss was 2.55 eV (89%), with every sign right. Most of that miss is from two shifts in SiO₂ between forms of opposite charge, which it made about 2.5 times too large.", "known_error": "In our tests in r²SCAN, a cell about twice as large moved 35 shifts at 16 charged defects by a mean 0.02 eV (1.5% of their mean size) and at most 0.08, and 12 shifts at 6 neutral ones by a mean 0.04 eV (6%) and at most 0.15, at a deep defect in silicon. A cutoff of 600 eV with harder PAW files for the light elements moved 20 shifts by a mean 0.01 eV (0.7%). Like atoms' core levels in the perfect cells differ by up to 0.04 eV, and mostly by under 0.01, so a shift of under 0.1 eV means little. Searching 47 defects again, with three times the random moves, found a state that was over 0.1 eV lower at 5 of their 154 stable charges (3%), all in oxides.", "notes": ["Re's PAW file holds its 5s shell frozen. It wasn't tested, but in our tests on gas molecules such files made Hf's, Ta's and Pt's 4f shifts 20, 16 and 3% larger than all-electron ΔSCF's in PySCF."], "lines": [{"line": "Re 4f", "atom": "Re1", "which": "the defect's own Re", "neighbours_in_r²SCAN": "4 N at 1.83 to 1.84 Å", "Bader_charge_in_r²SCAN_e": 2.23, "against": "the line of Re_Ga(0) in the same crystal", "no_value": {"r²SCAN": "Its reference gave no value. With the core hole, the electrons didn't pass our tests of convergence."}}, {"line": "N 1s", "atom": "N2", "which": "the N whose bonds the defect changes most, or one of several such, which is on or near a site of its own, 1.8 Å from the nearest part of the defect", "neighbours_in_r²SCAN": "1 Re at 1.83 Å and 3 Ga at 2.14 Å", "Bader_charge_in_r²SCAN_e": -1.33, "against": "the line of N in the perfect crystal", "note": "With the hole the far atoms feel only part of the charge that they do of a hole in the perfect crystal (51% in r²SCAN and 54% in HSE06). So some charge may have fallen towards that hole, or another final state may lie close by, and this shift is less sure.", "shift_eV": {"r²SCAN": 2.86, "HSE06": 3.04}, "no_value": {"PBEsol": "With the core hole, the far atoms feel about half of the usual charge or less, by a rough test of ours. So unless a filled defect level is only polarised, the valence band may have given the defect much of an electron, leaving a hole spread over the cell, whose energy this cell can't give."}, "agreement_between_methods": "The two methods agree on the sign. They span 0.18 eV, or 6% of their mean size.", "parts_in_r²SCAN_eV": {"initial_state": 3.31, "screening": -0.45}, "alignment_and_images_included_in_r²SCAN_eV": 1.29, "reference_sites_in_r²SCAN": [{"neighbours": "4 Ga at 1.95 Å", "Bader_charge_e": -1.61}]}, {"line": "Ga 2p", "atom": "Ga18", "which": "of the Ga at and around the defect, the one with the largest initial-state shift, which is on or near a site of its own, 3.3 Å from the nearest part of the defect", "neighbours_in_r²SCAN": "4 N at 1.90 to 2.14 Å", "Bader_charge_in_r²SCAN_e": 1.62, "against": "the line of Ga in the perfect crystal", "shift_eV": {"r²SCAN": 1.79, "HSE06": 1.85, "PBEsol": 1.74}, "agreement_between_methods": "The three methods agree on the sign. They span 0.11 eV, or 6% of their mean size.", "parts_in_r²SCAN_eV": {"initial_state": 1.85, "screening": -0.06}, "alignment_and_images_included_in_r²SCAN_eV": 1.24, "reference_sites_in_r²SCAN": [{"neighbours": "4 N at 1.95 Å", "Bader_charge_e": 1.61}]}], "structure_in_r²SCAN": {"shape": "One Re lies on a 4-fold site of Ga, with 4 N at 1.83 to 1.84 Å.", "largest_force_eV_per_Å": 0.03, "triplet_above_the_closed_shell_at_this_structure_and_k_point_eV": 1.31, "nearest_and_most_shifted_atoms": {"columns": "atom, x, y and z (Å from the defect's middle), Bader charge (e), and initial-state shift (eV; Ga 2p, N 1s and Re 4f) from its own site in the perfect crystal, or for one of the defect's own atoms from its reference", "rows": ["Re1 0.000 0.000 0.000 +2.23 +6.33", "N2 0.001 0.000 1.830 -1.33 +3.31", "N3 1.511 -0.871 -0.577 -1.35 +3.19", "N4 0.000 1.744 -0.580 -1.36 +3.19", "N5 -1.512 -0.872 -0.578 -1.36 +3.18", "N6 0.001 0.001 -3.210 -1.61 +1.64", "Ga7 -1.608 -0.929 -2.718 +1.62 +1.80", "Ga8 0.001 1.859 -2.718 +1.62 +1.80", "Ga9 1.611 -0.927 -2.720 +1.62 +1.80", "Ga10 -1.600 -2.883 0.062 +1.62 +1.80", "Ga11 -1.697 2.828 0.063 +1.62 +1.81", "Ga12 -3.298 0.057 0.063 +1.62 +1.80", "Ga13 1.601 -2.885 0.061 +1.62 +1.80", "Ga14 1.702 2.828 0.062 +1.62 +1.80", "Ga15 3.300 0.059 0.064 +1.62 +1.79", "Ga16 1.709 -0.986 2.665 +1.62 +1.85", "Ga17 -1.708 -0.985 2.666 +1.62 +1.85", "Ga18 0.002 1.973 2.666 +1.62 +1.85"]}, "references": {"Re_Ga(0)": "One Re lies on a 4-fold site of Ga, with 4 N at 2.00 to 2.11 Å."}, "primitive_cell_Å": ["3.1839 0.0000 0.0000", "-1.5920 2.7574 0.0000", "0.0000 0.0000 5.1846"], "supercell_matrix": [[3, -1, 1], [-2, -3, 2], [1, -2, -2]], "nearest_image_Å": 12.6}, "run_times": ["r²SCAN relaxation in VASP, with core levels and a triplet's single point, 2 runs (156 atoms): 1,378 to 2,402 s each on 16 vCPUs (AMD EPYC).", "r²SCAN relaxation of the perfect cell in VASP, with core levels (156 atoms): 701 s on 16 vCPUs (AMD EPYC).", "r²SCAN single point in VASP, and its Bader charges in critic2, 3 runs (156 atoms): 605 to 905 s each on 16 vCPUs (AMD EPYC).", "r²SCAN single points without a core hole and with each, in VASP, from a semilocal warm-up, 4 runs (156 atoms): 970 to 3,532 s each on 16 vCPUs (AMD EPYC, Intel Xeon).", "r²SCAN single points without a core hole and with each, in VASP, from a semilocal warm-up (156 atoms): 1,444 s on 32 vCPUs (AMD EPYC).", "HSE06 single point without a core hole, in VASP, from a semilocal warm-up, 2 runs (156 atoms): 3,015 to 3,592 s each on 16 vCPUs (AMD EPYC).", "HSE06 single point with a core hole, in VASP, from a semilocal warm-up, 4 runs (156 atoms): 1,786 to 2,947 s each on 16 vCPUs (AMD EPYC, Intel Xeon).", "PBEsol single points without a core hole and with each, in VASP, from a semilocal warm-up, 3 runs (156 atoms): 486 to 2,757 s each on 16 vCPUs (AMD EPYC, Intel Xeon).", "PBEsol single point without a core hole, in VASP, from a semilocal warm-up (156 atoms): 181 s on 16 vCPUs (Intel Xeon)."]}